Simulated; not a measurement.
{"formula": "CaIn3", "space_group": "I4/mmm", "property": "plasma frequency and Fermi velocity", "method": {"name": "r²SCAN", "program": "The DFT code and BoltzTraP2 26.3.1", "known_error": "In our tests on 28 metals, its plasma frequencies missed the measured ones by 13% in the median and were mostly too high, most of all in the magnets Fe and FeSn, at 1.7 and 2.6 times the measured."}, "notes": ["BoltzTraP2 interpolated the bands from 452 irreducible k-points. The sums over the Fermi surface are at 300 K, without spin–orbit coupling. The plasma frequency is Drude's, unscreened. All electrons are taken to have one mean free path λ, which isn't calculated. Correlations that make electrons heavier are left out."], "structure": {"cell": {"a": 4.624, "c": 9.817}, "sites": [["Ca", "2a", 0, 0, 0], ["In", "2b", 0, 0, 0.5], ["In", "4d", 0, 0.5, 0.25]], "relaxed_in": "r²SCAN", "starting_structure": "a calculated one from the Alexandria database"}, "values": {"plasma_frequency_eV": 6.89, "rms_fermi_velocity_1e5_m_per_s": 9.93, "resistivity_times_mean_free_path_1e-16_ohm_m2": 11.0, "lowest_plasma_frequency_eV": 6.55, "highest_plasma_frequency_eV": 7.52, "resistivity_times_mean_free_path_along_best_axis_1e-16_ohm_m2": 9.3, "resistivity_times_mean_free_path_along_worst_axis_1e-16_ohm_m2": 12.1}, "ground_state": {"method": "r²SCAN", "program": "dft", "energy_above_hull_meV_per_atom": 82, "magnetic_order": "none"}, "notes_on_the_results": {"notes": ["The plasma frequency is 6.55 eV in the ab plane and 7.52 along c, with a root mean square of 6.89. On their own k-mesh, these sums have 0.48 states per eV and atom at the Fermi level.", "The resistivity times λ is 12.1 × 10⁻¹⁶ Ω m² in the ab plane and 9.30 along c, with a harmonic mean of 11.0.", "The remaining notes are on the crystal's structure and ground state.", "Another structure of this formula, one built by analogy with a form of EuIn₃, in space group Pm-3m, lies 52 meV per atom below the crystal."]}, "run_times": {"this_property": ["r²SCAN single point with band energies, 5 runs (4 atoms, 400 k-points): from 6 s (bands at 84 k-points) to 26 s (bands at 320 k-points) on 4 vCPUs, summing to 71 s.", "BoltzTraP2, band interpolation and Boltzmann transport, 3 runs (4 atoms): from 7 s (3 bands, 84 irreducible k-points) to 10 s (4 bands, 452 irreducible k-points) on 4 vCPUs (Intel Xeon), summing to 25 s.", "Together these used 6.4 vCPU-minutes."]}}